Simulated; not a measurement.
{"formula": "YVO4", "space_group": "I4_1/amd", "property": "relaxed structure and ground state", "method": {"name": "PBE", "program": "VASP 6.6.1", "in_general": "The crystal is relaxed with density functional theory in VASP, a plane-wave PAW code, using PBE, a GGA functional, with spin. DFT starts from a learned potential's guess (PET-MAD or PET-OMat) where that lies near the starting structure, and from the starting structure too where the guess goes far. A few collinear magnetic orders are tried wherever a moment survives, and the relaxation keeps the starting symmetry unless such an order lowers it. All this is at 0 K, for perfectly ordered crystals, without zero-point energy, spin–orbit coupling, a Hubbard U or long-range dispersion forces. VASP gives the energies, forces and stresses, and our own optimiser moves the atoms and the cell, with the stress corrected for the finite cutoff."}, "structure": {"origin_choice": 2, "cell": {"a": 7.191, "c": 6.312}, "sites": [["Y", "4a", 0, 0.75, 0.125], ["V", "4b", 0, 0.25, 0.375], ["O", "16h", 0, 0.066, 0.2011]], "relaxed_in": "PBE", "starting_structure": "a measured one from the Crystallography Open Database", "before_relaxation": {"space_group": "I4_1/amd", "origin_choice": 2, "cell": {"a": 7.118, "c": 6.289}, "sites": [["Y", "4a", 0, 0.75, 0.125], ["V", "4b", 0, 0.25, 0.375], ["O", "16h", 0, 0.0658, 0.2008]]}}, "values": {"volume_Å3_per_atom": 13.6, "density_g_per_cm3": 4.15, "formation_energy_eV_per_atom": -3.049, "band_gap_eV": 2.9, "least_direct_gap_eV": 2.9, "magnetic_order": "none"}, "measured": ["Measured at an unlisted temperature: a = 7.118 Å and c = 6.289 Å (Chakoumakos et al., Journal of Solid State Chemistry, 1994; COD 9009764). The relaxed volume is 2.4% larger. In the measured cell, the relaxed fractional coordinates put every atom within 0.01 Å of its measured place."], "notes_on_the_results": {"notes": ["Relaxed YVO₄: space group I4_1/amd, 12 atoms in the primitive cell, 13.60 Å³ per atom, 4.15 g/cm³", "Neighbours: Y has 8 O (4 at 2.32 and 4 at 2.45 Å) [distorted YO₈ triangular dodecahedron]. V has 4 O at 1.72 Å [VO₄ tetrahedron, angles 101 to 114°]. O has 1 V at 1.72 Å and 2 Y at 2.32 and 2.45 Å. The shortest Y–V distance is 3.16 Å, Y–Y 3.93 Å and V–V 3.93 Å.", "Formation energy: −3.049 eV per atom, from hcp Y (space group P6_3/mmc), bcc V (space group Im-3m) and O₂ molecules.", "Magnetism: no moments survive from a start with parallel spins.", "Band gap (PBE): 2.90 eV, direct, at Γ."]}, "run_times": {"this_calculation": ["VASP, PBE single point, 2 runs (12 atoms): 39 s (3×3×3 k-mesh, spin-polarised, light settings) and 72 s (5×5×5 k-mesh) on 16 vCPUs (AMD EPYC).", "The learned potential PET-OMat, finite-difference Hessian to precondition DFT's relaxation (12 atoms): 10 s on 4 vCPUs (Intel Xeon).", "VASP, PBE relaxation (12 atoms, 3×3×3 k-mesh, 3 steps): 44 s on 16 vCPUs (AMD EPYC).", "VASP, PBE single point with band energies (12 atoms, 4×4×4 k-mesh, bands at 79 k-points): 2.0 min on 16 vCPUs (AMD EPYC).", "Together these used 75 vCPU-minutes."]}}